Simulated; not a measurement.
{"formula": "Pd4Cu3As", "space_group": "I4/mmm", "property": "orbital make-up of the electronic states", "method": {"name": "r²SCAN, with Löwdin's projections of the states", "program": "our DFT code", "known_error": "In our tests on 61 crystals, our DFT code and VASP agreed within 0.05 eV on a centre and 1 point on a share nine times in ten, but another choice of orbitals often changes a share by 10 to 60% of itself, and typically moves a centre by 0.1 eV, or by 0.3 for an early metal's d and 0.7 for a metal's p."}, "notes": ["Our DFT code projects the states on free atoms' orbitals, made orthogonal by Löwdin's method, and our own script averages over energy, so counts and shares are approximate.", "A shell's centre is the mean energy of the middle 80% of its filled states, over all its element's atoms, and its marks are the means around their 10% and 90% points. Its count includes its share of the bonds, so a formally empty shell has one too.", "Energies are from the Fermi level, and states are counted down to −12 eV, or −17 for As 4s and As 4p. A shell may have gaps between its marks, so its centre is a mean and needn't be a level. Weight in a distant band can pull a mark far out, and the centre too.", "Densities of states are of both spins, and are converged to about 5%, except beside narrow peaks and in dips. Those at the Fermi level are averaged over about 0.1 eV, so beside a steep edge they take in its tail.", "The rest of the states lies in shells that aren't named, such as most elements' outer s, or in no orbital, as between the atoms. Most metals' empty p shells aren't projected on, so their neighbours' counts and shares take in part of that weight."], "structure": {"cell": {"a": 4.389, "c": 11.351}, "sites": [["Pd", "8g", 0, 0.5, 0.1238], ["Cu", "2a", 0, 0, 0], ["Cu", "4e", 0, 0, 0.246], ["As", "2b", 0, 0, 0.5]], "relaxed_in": "r²SCAN", "starting_structure": "a calculated one from the Alexandria database"}, "values": {"filled_shells": {"Pd 4d": {"electrons_per_atom": 9.4, "centre_eV": -3.25, "lower_mark_eV": -5.3, "upper_mark_eV": -1.3}, "Cu 3d": {"electrons_per_atom": 9.8, "centre_eV": -2.4, "lower_mark_eV": -4.1, "upper_mark_eV": -1.3}, "As 4s": {"electrons_per_atom": 1.7, "centre_eV": -12.01, "lower_mark_eV": -13.0, "upper_mark_eV": -3.2}, "As 4p": {"electrons_per_atom": 3.5, "centre_eV": -5.09, "lower_mark_eV": -7.0, "upper_mark_eV": -1.0}}, "states_at_the_fermi_level_per_eV_per_atom": 0.35, "mean_states_per_eV_per_atom_in_ranges_from_the_fermi_level": {"−1.5 to 0 eV": 0.87, "−0.3 to 0 eV": 0.35, "0 to 0.3 eV": 0.41, "0 to 1.5 eV": 0.33}, "shares_at_the_fermi_level_percent": {"Pd 4d": 40, "As 4p": 19, "Cu 3d": 15, "As 4s": 5, "the rest": 22}, "states_at_the_fermi_level_per_eV_per_atom_of_its_element": {"Pd 4d": 0.28, "Cu 3d": 0.14, "As 4s": 0.13, "As 4p": 0.52}}, "ground_state": {"method": "r²SCAN", "program": "our DFT code", "energy_above_hull_meV_per_atom": 41, "magnetic_order": "none"}, "notes_on_the_results": {"notes": ["Within 1.5 eV of the Fermi level the density of states, per eV and atom and averaged over about 0.1 eV, is highest (2.21) at the lower end of that range. Within 1.5 eV of the Fermi level it is lowest (0.20) at +1.45 eV."]}, "run_times": {"this_property": ["Our DFT code, r²SCAN single point with density of states (8 atoms, 9×9×9 k-mesh, 16×16×16 k-mesh for the density of states): 18 s on 16 vCPUs (AMD EPYC)."]}}